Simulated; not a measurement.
{"formula": "C4H6N8S2", "space_group": "P2_1/c", "property": "electric field gradients and quadrupole couplings", "method": {"name": "r²SCAN+rVV10", "program": "dft", "known_error": "In our tests on 74 crystals, 83 quadrupole couplings of various elements lay typically 10% from the measured ones, and within 25% four times in five, though small ones can be far off."}, "notes": ["The gradients are for atoms at rest. Vzz is the tensor's principal value of largest size. A coupling is the size of eQVzz/h, for the isotope's tabulated quadrupole moment Q (Stone, IAEA, INDC(NDS)-0833, 2021). A site's number counts its element's sites in the structure's order.", "Our tests had no ²H, and no ¹⁴N in a molecule. Where water or a CH₃, NH₃ or NH₄ group turns, a measured coupling is an average, and can be far smaller.", "The remaining notes are on the crystal's structure and ground state.", "In a crystal of molecules, the gap in r²SCAN+rVV10 was typically 35 to 45% narrower than by G₀W₀ in our tests."], "values": {"sites": {"C1": {"Vzz_1e21_V_per_m2": -1.06, "asymmetry": 0.52}, "C2": {"Vzz_1e21_V_per_m2": -1.17, "asymmetry": 0.37}, "C3": {"Vzz_1e21_V_per_m2": 4.34, "asymmetry": 0.12}, "C4": {"Vzz_1e21_V_per_m2": 4.19, "asymmetry": 0.07}, "H1": {"Vzz_1e21_V_per_m2": 2.67, "asymmetry": 0.08, "isotope": "2H", "quadrupole_coupling_size_MHz": 0.184, "highest_NQR_line_MHz": 0.142}, "H2": {"Vzz_1e21_V_per_m2": 2.75, "asymmetry": 0.08, "isotope": "2H", "quadrupole_coupling_size_MHz": 0.19, "highest_NQR_line_MHz": 0.146}, "H3": {"Vzz_1e21_V_per_m2": 2.72, "asymmetry": 0.07, "isotope": "2H", "quadrupole_coupling_size_MHz": 0.188, "highest_NQR_line_MHz": 0.144}, "H4": {"Vzz_1e21_V_per_m2": 2.7, "asymmetry": 0.08, "isotope": "2H", "quadrupole_coupling_size_MHz": 0.187, "highest_NQR_line_MHz": 0.144}, "H5": {"Vzz_1e21_V_per_m2": 2.62, "asymmetry": 0.09, "isotope": "2H", "quadrupole_coupling_size_MHz": 0.181, "highest_NQR_line_MHz": 0.14}, "H6": {"Vzz_1e21_V_per_m2": 2.67, "asymmetry": 0.1, "isotope": "2H", "quadrupole_coupling_size_MHz": 0.185, "highest_NQR_line_MHz": 0.143}, "N1": {"Vzz_1e21_V_per_m2": -8.84, "asymmetry": 0.77, "Vzz_axis": "at 44° to its shortest bond (to N)", "isotope": "14N", "quadrupole_coupling_size_MHz": 4.37, "highest_NQR_line_MHz": 4.11}, "N2": {"Vzz_1e21_V_per_m2": -8.98, "asymmetry": 0.47, "Vzz_axis": "at 55° to its shortest bond (to N)", "isotope": "14N", "quadrupole_coupling_size_MHz": 4.44, "highest_NQR_line_MHz": 3.85}, "N3": {"Vzz_1e21_V_per_m2": -8.47, "asymmetry": 0.6, "Vzz_axis": "at 43° to its shortest bond (to C)", "isotope": "14N", "quadrupole_coupling_size_MHz": 4.19, "highest_NQR_line_MHz": 3.77}, "N4": {"Vzz_1e21_V_per_m2": -4.83, "asymmetry": 0.69, "Vzz_axis": "at 88° to its shortest bond (to N)", "isotope": "14N", "quadrupole_coupling_size_MHz": 2.39, "highest_NQR_line_MHz": 2.2}, "N5": {"Vzz_1e21_V_per_m2": -9.3, "asymmetry": 0.44, "Vzz_axis": "at 53° to its shortest bond (to N)", "isotope": "14N", "quadrupole_coupling_size_MHz": 4.6, "highest_NQR_line_MHz": 3.95}, "N6": {"Vzz_1e21_V_per_m2": -8.88, "asymmetry": 0.42, "Vzz_axis": "at 42° to its shortest bond (to C)", "isotope": "14N", "quadrupole_coupling_size_MHz": 4.39, "highest_NQR_line_MHz": 3.75}, "N7": {"Vzz_1e21_V_per_m2": -8.71, "asymmetry": 0.71, "Vzz_axis": "at 45° to its shortest bond (to N)", "isotope": "14N", "quadrupole_coupling_size_MHz": 4.3, "highest_NQR_line_MHz": 3.99}, "N8": {"Vzz_1e21_V_per_m2": -6.04, "asymmetry": 0.55, "Vzz_axis": "at 88° to its shortest bond (to N)", "isotope": "14N", "quadrupole_coupling_size_MHz": 2.99, "highest_NQR_line_MHz": 2.65}, "S1": {"Vzz_1e21_V_per_m2": -31.0, "asymmetry": 0.57, "isotope": "33S", "quadrupole_coupling_size_MHz": 51.9, "highest_NQR_line_MHz": 27.4}, "S2": {"Vzz_1e21_V_per_m2": -26.5, "asymmetry": 0.67, "isotope": "33S", "quadrupole_coupling_size_MHz": 44.5, "highest_NQR_line_MHz": 23.8}}}, "structure": {"cell": {"a": 6.236, "b": 8.211, "c": 17.214, "beta": 99.94}, "sites": [["C", "4e", 0.07, 0.1833, 0.3277], ["C", "4e", 0.1444, 0.2085, 0.0291], ["C", "4e", 0.3225, 0.6194, 0.1656], ["C", "4e", 0.3964, 0.066, 0.1387], ["H", "4e", 0.2846, 0.6222, 0.1014], ["H", "4e", 0.3669, 0.0138, 0.1939], ["H", "4e", 0.3371, 0.4939, 0.1867], ["H", "4e", 0.4703, 0.5238, 0.6048], ["H", "4e", 0.4708, 0.6869, 0.1872], ["H", "4e", 0.4957, 0.671, 0.3499], ["N", "4e", 0.0027, 0.5654, 0.3876], ["N", "4e", 0.0097, 0.1541, 0.7306], ["N", "4e", 0.0691, 0.7152, 0.494], ["N", "4e", 0.146, 0.699, 0.1955], ["N", "4e", 0.1536, 0.6257, 0.4405], ["N", "4e", 0.1696, 0.225, 0.7815], ["N", "4e", 0.1806, 0.6995, 0.7569], ["N", "4e", 0.188, 0.117, 0.0947], ["S", "4e", 0.1821, 0.0514, 0.4037], ["S", "4e", 0.3509, 0.2102, 0.4842]], "relaxed_in": "r²SCAN+rVV10", "starting_structure": "a measured one from the Crystallography Open Database"}, "ground_state": {"method": "r²SCAN+rVV10", "program": "dft", "energy_above_hull_meV_per_atom": 337, "magnetic_order": "none"}, "notes_on_the_results": {"notes": ["By Löwdin's projections, N2's p orbital along the axis of Vzz holds 1.48 electrons, and the two across it 1.06 each on average; N5's p orbital along the axis of Vzz holds 1.48 electrons, and the two across it 1.05 each on average; N6's p orbital along the axis of Vzz holds 1.55 electrons, and the two across it 1.10 each on average. These counts move charge from anions to cations, so they compare only between sites with like neighbours, and to about 0.03 electron. In our tests such counts followed large changes of a gradient, but not always those of about 10%.", "The remaining notes are on the crystal's structure and ground state.", "Its volume ends 7% smaller and its cell's c ends 7% shorter than in the measured structure from which it began. The calculation leaves out thermal and zero-point expansion."]}, "run_times": {"this_property": ["r²SCAN+rVV10 single point with electric field gradients (80 atoms, 48 k-points): 36 s on 16 vCPUs (Intel Xeon).", "r²SCAN+rVV10 single point (80 atoms, 48 k-points): 73 s on 16 vCPUs (Intel Xeon).", "Together these used 29 vCPU-minutes."]}}